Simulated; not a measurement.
{"series": "Core levels after adsorption of tBuNH2 on hydroxylated crystalline oxides", "what_changes": "the oxide", "about": "These values are gathered from the members' own records, and the series may have further members that aren't given here. A pair of members is compared in the methods that have both. The methods disagree on it if two put it in opposite orders, each by more than any stated margin, and it's otherwise too close to tell if one is within that margin. Signs are counted likewise. A percentage is null where the mean size is within the margin. Agreement between methods doesn't show that they're right.", "quantities": [{"quantity": "N 1s binding energy from the clean face's vacuum level, in eV", "methods_and_checks": ["Plane-wave PAW DFT in VASP 6.6.1, as the difference of total energies with and without a core hole, corrected on a surface for the hole's periodic images. Each functional takes the same structure, which r²SCAN+rVV10 in our DFT code relaxed, mostly from a learned potential's proposal. Each element's binding energies are tied to one measured line, so the functionals' agreement on their size shows little, and it's their changes between members that test them. The runs have a frozen core, and on our test molecules r²SCAN's 2p shifts of Al, Si, P and S were on average 6 to 7% larger than all-electron PySCF's, by up to 0.6 eV, and some metals' were off by as large a share or more. A small shift whose initial- and final-state parts nearly cancel can be off by a larger one. A member with unlike atoms of an element gives the sort that its note names. Unless the quantity names an element, that atom can be of another element from one member to the next, as the one that binds comes first. Outside metals each face has its own zero, its vacuum level, so a change of binding energy between faces includes that of their potentials, and spectra wouldn't show it as it stands. Members can differ in their site and coverage, and their own records have the known errors."], "members": [{"member": "α-cristobalite SiO₂(101) with 4.9 single silanols per nm²", "note": "1s of N in tBuNH2 (which has no bond to the surface), bonded to 2 H and C; its sort is unchecked against measurements", "r²SCAN": 405.0, "HSE06": 405.02, "PBEsol": 405.02}, {"member": "hydroxylated monoclinic HfO₂(-111), with 2.3 terminal OH and 2.3 bridging OH per nm²", "note": "1s of N in tBuNH2, bonded to 2 H and C, and to Hf of the surface; its sort is unchecked against measurements", "r²SCAN": 404.17, "HSE06": 404.24, "PBEsol": 404.17}], "agreement": {"margin": 0.1, "all methods": {"on_each_member's_sign": {"agree": 2, "disagree": 0}, "on_each_pair's_order": {"agree": 1, "disagree": 0}}, "HSE06 against r²SCAN": {"on_each_member's_sign": {"agree": 2, "disagree": 0}, "on_each_pair's_order": {"agree": 1, "disagree": 0}, "mean_difference": 0.045, "mean_absolute_difference_as_percent_of_the_mean_size": 0.0, "mean_absolute_difference_in_changes_between_members_as_percent_of_their_mean_size": 6.0}, "PBEsol against r²SCAN": {"on_each_member's_sign": {"agree": 2, "disagree": 0}, "on_each_pair's_order": {"agree": 1, "disagree": 0}, "mean_difference": 0.01, "mean_absolute_difference_as_percent_of_the_mean_size": 0.0, "mean_absolute_difference_in_changes_between_members_as_percent_of_their_mean_size": 2.4}}}, {"quantity": "shift from free tBuNH2's N bonded to 2 H and C, in eV", "methods_and_checks": ["Plane-wave PAW DFT in VASP 6.6.1, as the difference of total energies with and without a core hole, corrected on a surface for the hole's periodic images. Each functional takes the same structure, which r²SCAN+rVV10 in our DFT code relaxed, mostly from a learned potential's proposal. Each element's binding energies are tied to one measured line, so the functionals' agreement on their size shows little, and it's their changes between members that test them. The runs have a frozen core, and on our test molecules r²SCAN's 2p shifts of Al, Si, P and S were on average 6 to 7% larger than all-electron PySCF's, by up to 0.6 eV, and some metals' were off by as large a share or more. A small shift whose initial- and final-state parts nearly cancel can be off by a larger one. A member with unlike atoms of an element gives the sort that its note names. Unless the quantity names an element, that atom can be of another element from one member to the next, as the one that binds comes first. Outside metals each face has its own zero, its vacuum level, so a change of binding energy between faces includes that of their potentials, and spectra wouldn't show it as it stands. Members can differ in their site and coverage, and their own records have the known errors."], "members": [{"member": "α-cristobalite SiO₂(101) with 4.9 single silanols per nm²", "note": "1s of N in tBuNH2 (which has no bond to the surface), bonded to 2 H and C; counted from free tBuNH2's N bonded to 2 H and C; its sort is unchecked against measurements", "r²SCAN": 0.48, "HSE06": 0.48, "PBEsol": 0.45}, {"member": "hydroxylated monoclinic HfO₂(-111), with 2.3 terminal OH and 2.3 bridging OH per nm²", "note": "1s of N in tBuNH2, bonded to 2 H and C, and to Hf of the surface; counted from free tBuNH2's N bonded to 2 H and C; its sort is unchecked against measurements", "r²SCAN": -0.36, "HSE06": -0.3, "PBEsol": -0.41}], "agreement": {"margin": 0.1, "all methods": {"on_each_member's_sign": {"agree": 2, "disagree": 0}, "on_each_pair's_order": {"agree": 1, "disagree": 0}}, "HSE06 against r²SCAN": {"on_each_member's_sign": {"agree": 2, "disagree": 0}, "on_each_pair's_order": {"agree": 1, "disagree": 0}, "mean_difference": 0.03, "mean_absolute_difference_as_percent_of_the_mean_size": 7.1, "mean_absolute_difference_in_changes_between_members_as_percent_of_their_mean_size": 7.1}, "PBEsol against r²SCAN": {"on_each_member's_sign": {"agree": 2, "disagree": 0}, "on_each_pair's_order": {"agree": 1, "disagree": 0}, "mean_difference": -0.04, "mean_absolute_difference_as_percent_of_the_mean_size": 9.5, "mean_absolute_difference_in_changes_between_members_as_percent_of_their_mean_size": 2.4}}}, {"quantity": "C 1s binding energy from the clean face's vacuum level, in eV", "methods_and_checks": ["Plane-wave PAW DFT in VASP 6.6.1, as the difference of total energies with and without a core hole, corrected on a surface for the hole's periodic images. Each functional takes the same structure, which r²SCAN+rVV10 in our DFT code relaxed, mostly from a learned potential's proposal. Each element's binding energies are tied to one measured line, so the functionals' agreement on their size shows little, and it's their changes between members that test them. The runs have a frozen core, and on our test molecules r²SCAN's 2p shifts of Al, Si, P and S were on average 6 to 7% larger than all-electron PySCF's, by up to 0.6 eV, and some metals' were off by as large a share or more. A small shift whose initial- and final-state parts nearly cancel can be off by a larger one. A member with unlike atoms of an element gives the sort that its note names. Unless the quantity names an element, that atom can be of another element from one member to the next, as the one that binds comes first. Outside metals each face has its own zero, its vacuum level, so a change of binding energy between faces includes that of their potentials, and spectra wouldn't show it as it stands. Members can differ in their site and coverage, and their own records have the known errors."], "members": [{"member": "α-cristobalite SiO₂(101) with 4.9 single silanols per nm²", "note": "1s of C in tBuNH2 (which has no bond to the surface), bonded to N and 3 C; its sort is unchecked against measurements", "r²SCAN": 291.64, "HSE06": 291.71, "PBEsol": 291.73}, {"member": "hydroxylated monoclinic HfO₂(-111), with 2.3 terminal OH and 2.3 bridging OH per nm²", "note": "1s of C in tBuNH2, bonded to N and 3 C; its sort is unchecked against measurements", "r²SCAN": 291.27, "HSE06": 291.36, "PBEsol": 291.33}], "agreement": {"margin": 0.1, "all methods": {"on_each_member's_sign": {"agree": 2, "disagree": 0}, "on_each_pair's_order": {"agree": 1, "disagree": 0}}, "HSE06 against r²SCAN": {"on_each_member's_sign": {"agree": 2, "disagree": 0}, "on_each_pair's_order": {"agree": 1, "disagree": 0}, "mean_difference": 0.08, "mean_absolute_difference_as_percent_of_the_mean_size": 0.0, "mean_absolute_difference_in_changes_between_members_as_percent_of_their_mean_size": 5.4}, "PBEsol against r²SCAN": {"on_each_member's_sign": {"agree": 2, "disagree": 0}, "on_each_pair's_order": {"agree": 1, "disagree": 0}, "mean_difference": 0.075, "mean_absolute_difference_as_percent_of_the_mean_size": 0.0, "mean_absolute_difference_in_changes_between_members_as_percent_of_their_mean_size": 8.1}}}, {"quantity": "shift from free tBuNH2's C bonded to N and 3 C, in eV", "methods_and_checks": ["Plane-wave PAW DFT in VASP 6.6.1, as the difference of total energies with and without a core hole, corrected on a surface for the hole's periodic images. Each functional takes the same structure, which r²SCAN+rVV10 in our DFT code relaxed, mostly from a learned potential's proposal. Each element's binding energies are tied to one measured line, so the functionals' agreement on their size shows little, and it's their changes between members that test them. The runs have a frozen core, and on our test molecules r²SCAN's 2p shifts of Al, Si, P and S were on average 6 to 7% larger than all-electron PySCF's, by up to 0.6 eV, and some metals' were off by as large a share or more. A small shift whose initial- and final-state parts nearly cancel can be off by a larger one. A member with unlike atoms of an element gives the sort that its note names. Unless the quantity names an element, that atom can be of another element from one member to the next, as the one that binds comes first. Outside metals each face has its own zero, its vacuum level, so a change of binding energy between faces includes that of their potentials, and spectra wouldn't show it as it stands. Members can differ in their site and coverage, and their own records have the known errors."], "members": [{"member": "α-cristobalite SiO₂(101) with 4.9 single silanols per nm²", "note": "1s of C in tBuNH2 (which has no bond to the surface), bonded to N and 3 C; counted from free tBuNH2's C bonded to N and 3 C; its sort is unchecked against measurements", "r²SCAN": 0.16, "HSE06": 0.16, "PBEsol": 0.12}, {"member": "hydroxylated monoclinic HfO₂(-111), with 2.3 terminal OH and 2.3 bridging OH per nm²", "note": "1s of C in tBuNH2, bonded to N and 3 C; counted from free tBuNH2's C bonded to N and 3 C; its sort is unchecked against measurements", "r²SCAN": -0.21, "HSE06": -0.18, "PBEsol": -0.27}], "agreement": {"margin": 0.1, "all methods": {"on_each_member's_sign": {"agree": 2, "disagree": 0}, "on_each_pair's_order": {"agree": 1, "disagree": 0}}, "HSE06 against r²SCAN": {"on_each_member's_sign": {"agree": 2, "disagree": 0}, "on_each_pair's_order": {"agree": 1, "disagree": 0}, "mean_difference": 0.015, "mean_absolute_difference_as_percent_of_the_mean_size": 8.1, "mean_absolute_difference_in_changes_between_members_as_percent_of_their_mean_size": 8.1}, "PBEsol against r²SCAN": {"on_each_member's_sign": {"agree": 2, "disagree": 0}, "on_each_pair's_order": {"agree": 1, "disagree": 0}, "mean_difference": -0.05, "mean_absolute_difference_as_percent_of_the_mean_size": 27.0, "mean_absolute_difference_in_changes_between_members_as_percent_of_their_mean_size": 5.4}}}, {"quantity": "shift from free tBuNH2's C bonded to 3 H and C, in eV", "methods_and_checks": ["Plane-wave PAW DFT in VASP 6.6.1, as the difference of total energies with and without a core hole, corrected on a surface for the hole's periodic images. Each functional takes the same structure, which r²SCAN+rVV10 in our DFT code relaxed, mostly from a learned potential's proposal. Each element's binding energies are tied to one measured line, so the functionals' agreement on their size shows little, and it's their changes between members that test them. The runs have a frozen core, and on our test molecules r²SCAN's 2p shifts of Al, Si, P and S were on average 6 to 7% larger than all-electron PySCF's, by up to 0.6 eV, and some metals' were off by as large a share or more. A small shift whose initial- and final-state parts nearly cancel can be off by a larger one. A member with unlike atoms of an element gives the sort that its note names. Unless the quantity names an element, that atom can be of another element from one member to the next, as the one that binds comes first. Outside metals each face has its own zero, its vacuum level, so a change of binding energy between faces includes that of their potentials, and spectra wouldn't show it as it stands. Members can differ in their site and coverage, and their own records have the known errors."], "members": [{"member": "α-cristobalite SiO₂(101) with 4.9 single silanols per nm²", "note": "1s of C in tBuNH2 (which has no bond to the surface), bonded to 3 H and C; counted from free tBuNH2's C bonded to 3 H and C; its sort is unchecked against measurements", "r²SCAN": 0.06, "HSE06": 0.06, "PBEsol": 0.03}, {"member": "hydroxylated monoclinic HfO₂(-111), with 2.3 terminal OH and 2.3 bridging OH per nm²", "note": "1s of C in tBuNH2, bonded to 3 H and C; counted from free tBuNH2's C bonded to 3 H and C; its sort is unchecked against measurements", "r²SCAN": -0.19, "HSE06": -0.16, "PBEsol": -0.24}], "agreement": {"margin": 0.1, "all methods": {"on_each_member's_sign": {"agree": 1, "disagree": 0, "too_close_to_tell": 1}, "on_each_pair's_order": {"agree": 1, "disagree": 0}}, "HSE06 against r²SCAN": {"on_each_member's_sign": {"agree": 1, "disagree": 0, "too_close_to_tell": 1}, "on_each_pair's_order": {"agree": 1, "disagree": 0}, "mean_difference": 0.015, "mean_absolute_difference_as_percent_of_the_mean_size": 12.0, "mean_absolute_difference_in_changes_between_members_as_percent_of_their_mean_size": 12.0}, "PBEsol against r²SCAN": {"on_each_member's_sign": {"agree": 1, "disagree": 0, "too_close_to_tell": 1}, "on_each_pair's_order": {"agree": 1, "disagree": 0}, "mean_difference": -0.04, "mean_absolute_difference_as_percent_of_the_mean_size": 32.0, "mean_absolute_difference_in_changes_between_members_as_percent_of_their_mean_size": 8.0}}}]}